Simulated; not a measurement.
{"what": "One He atom of 8 eV hits bare W(100), along the normal, as an ion from a plasma would", "aimed_at": "point 26 of an evenly scattered sequence", "series": "Other records change one of the energy, the projectile, the angle, the aim and the surface.", "method": "Born–Oppenheimer dynamics on r²SCAN forces from plane-wave PAW DFT in VASP, at a cutoff of 400 eV, with the PAW files W_sv_GW and He_GW, one k-point off Γ, Gaussian smearing of 0.2 eV and no dipole correction. Our script moved the atoms by velocity Verlet, with a varying time step. The slab was relaxed in r²SCAN, to forces of 0.04 eV/Å, and starts at rest, with no thermal or zero-point motion. The He arrives as a neutral atom with 8 eV far from the surface, and stands for an ion that has been neutralised on its way in. The atoms at the slab's back are on weak springs, with friction and a mass of at least 16 daltons, so that they take up the shock as a deep solid would. Atoms over 3.6 Å to the side of the first contact have a weaker friction, which takes up what would have spread sideways, unless the projectile has touched them or they're off their sites. Spin-polarised states are tried as atoms come loose, but only for H and for those with two or more unpaired electrons when free, and not always for fast ones, which can be taken out from 1 Å beyond a bond's length. If a trial's state is lower, and the atom or group that gains the moment is loose, that gets the difference back as motion, having been pulled back by too high a state. Otherwise the difference is lost. Whatever comes clear of the slab is taken out of the cell, and its energy is corrected for the rest of its way by calculating it and the slab apart. The run ends 60 fs after the last atom had 1 eV or was on its way out, or at a limit of time or steps. It goes on for up to 510 fs after the hardest collision while a halogen, or a projectile heavier than He, is driven in and most of the energy is potential, since it may then rebound. If a bond has changed, an atom other than H is over 2 Å from its place, or the slab has gained or lost an atom, it's then relaxed with its back held, which is a sudden quench.", "surface": "The slab was cut from the bulk crystal, with 7 atomic layers. The lowest 2 are held at the bulk's places. The cell is narrower than the usual one, in which the electrons converged too slowly. That should matter little, since He of this energy hardly moves W. For this impact it was thickened by 1.6 Å of its crystal. The cell is W₆₄, over 80 Å², and 11.1 Å thick. Here only 8 atoms count as its back, and the rest are free. In r²SCAN its top layer relaxed into the c(2×2) zigzag, with its atoms 0.28 Å to either side of their ideal places.", "known_errors": "This is one trajectory, and no yield or mean. The first collision changes smoothly with the aim and the energy, but what leaves and what damage stays can change wholly with a shift of a few tenths of an Å, as a real surface's vibrations would bring. The surface is undamaged, where one under a plasma is soon disordered. The electrons stay in their ground state, so an ion's neutralisation energy and any heating of the electrons are left out. Along the part of its path that lies no more than 1 Å outside the slab, Lindhard and Scharff's formula puts the projectile's loss to them at 0.4 eV (6% of its energy), which is only a rough guide for so slow an atom. The usual cells' sizes and frictions were tested with the learned potential NEP89 and a ZBL repulsion, on 780 impacts of Ar at 25 to 75 eV on 13 surfaces, against cells of about 800 to 1,500 atoms, which for the amorphous ones were wider but no deeper. The projectile's fate was the same in 97%, and the energy that it kept differed by a mean 0.4% of the impact's. Where either cell lost an atom off its top, both lost as many in about 70%. The counts of broken bonds differed by 28% of their mean. In r²SCAN this method passed our check against measured scattering and trapping of noble gases on Pt and W, which doesn't test damage or sputtering. For Xe of 4 to 14 eV on Pt(111), the 89 of 96 trajectories that left at the measured angles lost a mean 47% of their energy, against 53% measured at 800 K (Rettner, Barker and Bethune, Phys. Rev. Lett. 67, 2183 (1991), read off a later replot). Their mean error was 11% of the loss, and 34% of its larger changes, of which 94% had the right sign. That met the mark that we had set beforehand. Of He atoms of 8, 15 and 25 eV on W(100), in a narrower cell of 64 atoms with the c(2×2) reconstruction, 0 of 32, 4 of 32, 9 of 32 weren't reflected, which a thin slab and a short run overstate, against 1%, 6%, 20% measured (van Gorkum and Kornelsen, Radiat. Eff. 52, 25 (1980)). That met the mark that we had set beforehand.", "depths": "Depths count down from the host's top, which is the highest atom of its own elements in the slab at rest, outside any loose molecule, and are negative above that. Bonds are judged by distance.", "first_atoms_near_the_line_of_flight_in_r²SCAN": [{"atom": "W", "depth_Å": 0.0, "off_the_line_by_Å": 1.45, "bonded_to": "9 W", "its_shortest_bond_Å": 2.49, "Bader_charge_e": -0.11}, {"atom": "W", "depth_Å": 0.0, "off_the_line_by_Å": 1.7, "bonded_to": "9 W", "its_shortest_bond_Å": 2.49, "Bader_charge_e": -0.11}, {"atom": "W", "depth_Å": 1.5, "off_the_line_by_Å": 0.85, "bonded_to": "13 W", "its_shortest_bond_Å": 2.49, "Bader_charge_e": 0.07}, {"atom": "W", "depth_Å": 3.1, "off_the_line_by_Å": 1.7, "bonded_to": "14 W", "its_shortest_bond_Å": 2.72, "Bader_charge_e": 0.02}], "outcome_in_r²SCAN": "The He is reflected, and keeps 7.28 eV (91.0% of its energy). Nothing else leaves within 118 fs. No bond is left broken or new.", "the_trajectory_in_r²SCAN": {"fs": 118, "steps": 82, "the_projectile's_greatest_depth_Å": 0.1, "its_closest_approaches_Å": {"W": 1.48}, "what_came_clear": [{"what": "He", "through": "the top", "clear_after_fs": 54, "kinetic_energy_far_away_eV": 7.28, "degrees_from_the_normal": 26, "turned_by_degrees": 154, "cost_of_the_rest_of_its_way_when_taken_out_eV": -0.01}], "greatest_kinetic_energy_of_one_of_the_slab's_atoms_eV": {"W": {"in_the_trajectory": 0.23, "from_a_head-on_collision_of_two_free_atoms": 0.67}}, "where_the_energy_is_at_the_end_eV": {"the_motion_of_all_that_left": 7.28, "the_motion_of_all_that_stayed": 0.28, "potential_energy": 0.36, "taken_up_by_friction": 0.03, "lost_by_the_total's_error": 0.05}, "some_steps": {"columns": ["fs", "the projectile's depth, Å", "its kinetic energy, eV", "its nearest atom, Å", "the slab's kinetic energy, eV", "the potential energy, eV"], "rows": [[0.7, -3.17, 7.94, "W 3.49", 0.0, 0.06], [4.0, -2.52, 7.77, "W 2.91", 0.0, 0.22], [7.4, -1.87, 7.37, "W 2.37", 0.0, 0.63], [10.9, -1.23, 6.38, "W 1.90", 0.0, 1.61], [14.9, -0.59, 3.92, "W 1.59", 0.02, 4.08], [20.4, -0.03, 2.0, "W 1.65", 0.13, 5.88], [24.2, 0.1, 1.49, "W 1.48", 0.28, 6.27], [27.6, -0.04, 3.13, "W 1.64", 0.44, 4.44], [36.5, -0.97, 5.65, "W 1.70", 0.54, 1.83], [43.8, -2.12, 7.09, "W 2.32", 0.47, 0.43], [47.3, -2.7, 7.19, "W 2.82", 0.42, 0.35], [54.3, -3.87, 7.27, "W 3.97", 0.32, 0.36], [99.8, null, null, null, 0.24, 0.42]]}}, "the_hardest_collision": {"about": "The step with the greatest force on the projectile, before anything had left. Its potential energy counts from the slab at rest and the projectile far away, and is a single point in each method on r²SCAN's structures. ", "fs": 24.2, "depth_Å": 0.1, "nearest_atom": "W", "distance_Å": 1.48, "r²SCAN_force_eV_per_Å": 10.2, "the_projectile's_kinetic_energy_eV": 1.49, "potential_energy_eV": {"r²SCAN": 6.27, "r²SCAN+rVV10": 6.21, "PBEsol": 5.9, "RPBE": 6.7}, "the_methods'_spread": "0.80 eV, which is 10% of the impact's energy"}, "starting_structure": {"about": "36 atoms at and beneath the first contact, relaxed in r²SCAN. All places are in Cartesian Å, with x and y from the aim, and z from the host's top. The line of flight crosses x = y = 0 at z = 2.00.", "cell": [[0.0, 8.942, 0.0], [-8.942, -4.471, 0.0], [0.0, 0.0, 25.1]], "atoms": ["W 0.54 -1.35 0.00", "W -1.67 0.33 0.00", "W 2.80 0.33 0.00", "W 0.54 3.12 0.00", "W -3.93 -1.34 0.00", "W -1.67 -4.14 0.00", "W 2.81 -4.14 0.00", "W -3.93 3.13 0.00", "W 0.56 0.65 -1.50", "W -1.68 -1.66 -1.50", "W 2.79 -1.66 -1.50", "W -1.68 2.81 -1.50", "W 0.55 -3.82 -1.50", "W 2.80 2.81 -1.50", "W -3.92 0.65 -1.50", "W 5.03 0.65 -1.50", "W 0.56 -1.61 -3.10", "W -1.67 0.60 -3.10", "W 2.80 0.60 -3.10", "W 0.56 2.86 -3.10", "W -1.67 -3.87 -3.10", "W -3.91 -1.61 -3.10", "W 2.80 -3.87 -3.10", "W -3.91 2.86 -3.10", "W 0.56 0.62 -4.66", "W -1.67 -1.62 -4.66", "W 2.80 -1.62 -4.66", "W -1.67 2.85 -4.66", "W 0.56 -3.85 -4.66", "W -3.91 0.62 -4.66", "W 2.80 2.85 -4.66", "W 5.03 0.62 -4.66", "W 0.57 -1.62 -6.27", "W -1.67 0.62 -6.27", "W 2.80 0.62 -6.27", "W 0.57 2.85 -6.27"]}, "run_times": ["r²SCAN relaxation in VASP, 3 runs (64 atoms): 2,251 to 3,655 s each on 32 vCPUs (AMD EPYC).", "single points of a free atom or molecule in VASP, in several spin states (r²SCAN) (1 atoms): 33 s on 16 vCPUs (AMD EPYC).", "a leg of a r²SCAN trajectory in VASP (65 atoms): 7,022 s on 32 vCPUs (AMD EPYC).", "single points in VASP (r²SCAN, r²SCAN+rVV10, PBEsol, RPBE), 2 runs (64 to 65 atoms): 1,292 to 1,769 s each on 32 vCPUs (AMD EPYC, Intel Xeon).", "single points of a free atom or molecule in VASP, in several spin states (r²SCAN, r²SCAN+rVV10, PBEsol, RPBE) (1 atoms): 79 s on 16 vCPUs (AMD EPYC).", "r²SCAN single point in VASP, with Bader's charges by critic2 (64 atoms): 726 s on 32 vCPUs (Intel Xeon)."]}